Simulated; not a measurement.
{"formula": "Sr3GeP4", "space_group": "Pnma", "property": "spin–orbit splittings at the band edges", "method": {"name": "r²SCAN with spin–orbit coupling", "program": "dft", "known_error": "In our tests on 11 semiconductors with no atom heavier than tellurium, r²SCAN's split-off energies were typically 5% under the measured ones (in Carrier and Wei, arXiv:cond-mat/0403409), while its gaps are usually too narrow, and its spin splittings have had only one test against measurement (Sakano et al., arXiv:1205.3005)."}, "notes": ["The bands, and so the gap, were made self-consistent with spin–orbit coupling, with no atom moved.", "The crystal has an inversion, which with time reversal keeps every level twofold, so no band's spins are split.", "Coordinates of k are in the reciprocal axes of the conventional cell."], "caution": "The crystal's structure or ground state is in some doubt; see the notes after the results.", "structure": {"cell": {"a": 8.114, "b": 10.301, "c": 9.528}, "sites": [["Sr", "4c", 0.1626, 0.25, 0.0862], ["Sr", "8d", 0.0461, 0.5493, 0.3116], ["Ge", "4c", 0.2692, 0.25, 0.5469], ["P", "4c", 0.0408, 0.25, 0.4022], ["P", "4c", 0.1975, 0.25, 0.776], ["P", "8d", 0.1235, 0.5406, 0.9669]], "relaxed_in": "r²SCAN+rVV10", "starting_structure": "a calculated one from the Alexandria database"}, "values": {"r²SCAN_gap_without_the_coupling_eV": 0.93, "r²SCAN_gap_with_the_coupling_eV": 0.93, "valence_top_at": "near k = (0.33, 0, 0)", "conduction_bottom_at": "Γ", "valence_spin_splitting_meV": 0, "valence_spin_splitting_coefficient_α_eV_Å": 0, "conduction_spin_splitting_meV": 0, "conduction_spin_splitting_coefficient_α_eV_Å": 0}, "ground_state": {"method": "r²SCAN+rVV10", "program": "dft", "energy_above_hull_meV_per_atom": 75, "magnetic_order": "none"}, "notes_on_the_results": {"notes": ["Without the coupling, neither edge is a threefold level that lies clear of the other bands, so no split-off energy is given.", "The remaining notes are on the crystal's structure and ground state.", "At its size, the gap in r²SCAN+rVV10 is typically 20 to 40% too narrow, by our tests, and can be under half the real one."]}, "run_times": {"this_property": ["r²SCAN single point (32 atoms, 3×3×3 k-mesh): 24 s on 4 vCPUs (AMD EPYC).", "r²SCAN single point (32 atoms, 54 k-points): 12 s on 16 vCPUs (AMD EPYC).", "r²SCAN single point with band energies, 2 runs (32 atoms, 36 k-points): 15 s (bands at 18 k-points) and 32 s (bands at 56 k-points) on 16 vCPUs (AMD EPYC).", "r²SCAN+SOC single point with band energies (32 atoms, 24 k-points, with a search for the band edges over many further k-points): 38 s on 16 vCPUs (AMD EPYC).", "Together these used 27 vCPU-minutes."]}}